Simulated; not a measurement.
{"formula": "C17H16N2", "space_group": "P-1", "property": "point defect", "of": {"defect": "H vacancy", "site": ["H", "2i", 0.4379, 0.542, 0.3667]}, "method": {"name": "r²SCAN+rVV10 supercell at one k-point, searched from several starting structures in PBEsol, corrected for its size, and set against HSE06's band edges", "program": "VASP 6.6.1, with our DFT code for the band edges and the permittivity, and pydefect 0.10.1 for the correction"}, "notes": ["Charges from +3 to −1 were calculated, in a supercell of 140 atoms whose images lie 10.4 Å apart. There, at one mean-value k-point, away from Γ, VASP relaxed ten defect structures with PBEsol, and then, with r²SCAN+rVV10, the best at each charge that the defect held. A relaxation stops, often at its first step in the second functional, once it is predicted to gain under 4 meV more in the first or 8 meV in the second, and that gain is counted. One that runs out of steps may have up to 50 meV left. The size correction (after Kumagai and Oba) uses a static permittivity of 2.7 to 3.6 by axis. Of the 16 sites that H has, only three were calculated.", "The remaining notes are on the crystal's structure and ground state.", "In a crystal of molecules, the gap in r²SCAN+rVV10 was typically 35 to 45% narrower than by G₀W₀ in our tests."], "caution": "Some of these results are doubtful; see the notes after them.", "values": {"host_band_gap_eV": 3.58, "stable_charges": [1, 0], "transition_levels": [{"charges": "+1/0", "above_valence_band_eV": 1.06, "below_conduction_band_eV": 2.52}], "formation_energy_with_fermi_level_at_valence_band_top_eV": {"+1": 0.59, "0": 1.66, "-1": 5.45}, "formation_energy_with_fermi_level_in_mid_gap_eV": 1.66, "growth_for_these_energies": {"chemical_potentials_from_elements_at_0_K_eV": {"H": -0.32}, "in_equilibrium_with": ["the phases into which the crystal would decompose, in its place", "elemental C", "solid CH₄ from the Materials Project", "solid NH₃ from the Materials Project"]}, "unpaired_electrons": {"+1": 0, "0": 1}, "capture_of_a_carrier": {"charge_before": 1, "captures": "electron", "zero_phonon_line_eV": 2.52, "relaxation_energy_eV": 0.27, "mean_phonon_energy_meV": 84, "huang_rhys_factor": null, "classical_barrier_to_nonradiative_capture_eV": 4.62, "emission_peak_if_radiative_eV": 2.24, "emission_width_at_300_K_eV": 0.37}}, "structure": {"cell": {"a": 7.842, "b": 8.358, "c": 9.931, "alpha": 82.32, "beta": 89.11, "gamma": 79.53}, "sites": [["C", "2i", 0.0334, 0.3086, 0.4294], ["C", "2i", 0.0175, 0.754, 0.6836], ["C", "2i", 0.0449, 0.7225, 0.4459], ["C", "2i", 0.1475, 0.848, 0.6713], ["C", "2i", 0.1803, 0.2139, 0.9666], ["C", "2i", 0.1766, 0.8158, 0.4332], ["C", "2i", 0.1972, 0.3761, 0.9703], ["C", "2i", 0.2272, 0.8778, 0.5472], ["C", "2i", 0.2529, 0.9122, 0.0635], ["C", "2i", 0.2574, 0.8536, 0.3002], ["C", "2i", 0.2729, 0.0882, 0.0575], ["C", "2i", 0.3091, 0.4137, 0.0644], ["C", "2i", 0.3867, 0.1259, 0.152], ["C", "2i", 0.4061, 0.289, 0.1527], ["C", "2i", 0.4272, 0.2543, 0.6216], ["C", "2i", 0.4419, 0.8776, 0.3005], ["C", "2i", 0.4367, 0.4236, 0.6601], ["H", "2i", 0.0059, 0.6752, 0.357], ["H", "2i", 0.0454, 0.269, 0.2197], ["H", "2i", 0.0929, 0.1842, 0.8936], ["H", "2i", 0.1351, 0.3816, 0.42], ["H", "2i", 0.1238, 0.4732, 0.8994], ["H", "2i", 0.1869, 0.9009, 0.7569], ["H", "2i", 0.1715, 0.8971, 0.9796], ["H", "2i", 0.3268, 0.9532, 0.5389], ["H", "2i", 0.3223, 0.5402, 0.0673], ["H", "2i", 0.2998, 0.2226, 0.6435], ["H", "2i", 0.3355, 0.5173, 0.6078], ["H", "2i", 0.3805, 0.8334, 0.0564], ["H", "2i", 0.4188, 0.4244, 0.7693], ["H", "2i", 0.4379, 0.542, 0.3667], ["H", "2i", 0.4488, 0.2552, 0.5122], ["H", "2i", 0.4976, 0.3145, 0.2241], ["N", "2i", 0.1676, 0.8679, 0.1912], ["N", "2i", 0.4936, 0.0045, 0.2375]], "relaxed_in": "r²SCAN+rVV10", "starting_structure": "a measured one from the Crystallography Open Database"}, "ground_state": {"method": "r²SCAN+rVV10", "program": "our DFT code", "energy_above_hull_meV_per_atom": 181, "magnetic_order": "none"}, "notes_on_the_results": {"notes": ["Aligned by the mean electrostatic potential, HSE06's valence-band top lies 0.50 eV below r²SCAN+rVV10's, and its conduction-band bottom 0.46 eV above r²SCAN+rVV10's, whose gap is 2.62 eV with the supercell's settings. Unless it is said below, a deep level stays put while those edges move, so its depth changes by that edge's shift.", "No negative state was found to be stable in the gap (though the crossing (0/−1) lies only 0.22 eV inside the conduction band).", "At a charge of +1, one C atom nearby moves 1.1 Å away from the site, and then has 2 H at 1.10 Å, while 3 other C atoms move 0.6 to 1.0 Å. At a charge of 0, with one unpaired electron and 68% of the atoms' spin on five C, one C atom nearby moves 1.1 Å away from the site, and then has 2 H at 1.10 Å, while 3 other C atoms move 0.6 to 0.9 Å.", "At a charge of −1 it or the atoms near it can rearrange, but the best such structure that was found misses being stable by 0.22 eV where it comes nearest: one H atom nearby moves 1.5 Å, into the empty site (so that the vacancy is then on that atom's site), and then has 1 C at 1.09 Å.", "By these energies the crystal can't form from H₂ and N₂ at 1000 K and 1 bar (−0.71 eV for H and −1.03 eV for N), so, of the growths that its competing phases allow, the one that needs the least of those gases is taken, whether or not it is the best. These energies put the crystal 181 meV per atom above its competing phases of other formulas, so it is taken as level with them, which narrows the chemical potentials' range or fixes them.", "At a charge of +1 the defect can capture an electron from the conduction-band bottom, which frees 2.52 eV. The atoms then move, by 2.3 amu^½ Å in mass-weighted distance, and give 0.27 eV to phonons, so the emission peaks at 2.24 eV. Of that relaxation, 0.02 eV is the correction for the cell's size, mostly for the ions' polarisation beyond it. The motion and its forces are only those within the cell. By the forces that set off that motion, the phonons' mean energy is 84 meV, and so the Huang–Rhys factor is 3.2. That makes the band 0.36 eV wide at half its height in the cold, and 0.37 eV at 300 K. The two states' parabolas cross 4.6 eV up, which is the classical barrier to capture without light. Any error in HSE06's gap passes into these energies. Stiff modes rule the phonons' mean energy, and far softer ones the atoms' motion, so that Huang–Rhys factor can't be trusted. The electron is taken from its band's edge, though by this method it first traps itself in this crystal, by perhaps 0.16 eV, which would lower the zero-phonon line by as much. In our tests in GaN, this method's emission peaks were 0.15 to 0.9 eV too low.", "It didn't settle on every site, so a lower one may have been missed.", "No growth is in equilibrium with so unstable a crystal. Its own atoms' chemical potentials are on average 0.18 eV higher than those that are used, and one element's may be many times that, which would shift the formation energies, but not the levels.", "Only the nearest neighbours are listed, so longer bonds may be left out. HSE06 often makes so wide a gap too narrow, by a few tenths of an eV or, in the widest, by over 2 eV, so levels may lie further from one edge or both than is given, and one just inside the true gap may be missed. The edges' error also passes into the formation energies of charged states, and of those with a shallow or localised carrier.", "The remaining notes are on the crystal's structure and ground state.", "Its volume ends 7% smaller than in the measured structure from which it began. The calculation leaves out thermal and zero-point expansion."], "on_the_method": {"known_error": "This sort of defect wasn't checked systematically, but donors' levels deeper than 0.1 eV were 0.4 eV from measured ones on average, and anion vacancies' 0.6 eV; formation energies were 0.5 eV off for Schottky and Frenkel pairs, nearly all in halides, and a like calculation of neutral oxygen vacancies was 0.8 eV off."}}, "run_times": {"this_property": ["Our DFT code, r²SCAN single point, 2 runs (70 atoms): 6 s (18 k-points) and 14 s (64 k-points) on 16 vCPUs (AMD EPYC).", "Our DFT code, r²SCAN single point with band energies, 3 runs (70 atoms): from 12 s (18 k-points, bands at 44 k-points) to 29 s (40 k-points, bands at 4 k-points) on 16 vCPUs, summing to 58 s.", "Our DFT code, HSE06 single point with band energies (70 atoms, 18 k-points, bands at 2 k-points): 5.7 min on 32 vCPUs (Intel Xeon).", "Our DFT code, r²SCAN DFPT Γ-point phonons, permittivity and Born charges with their ground state (70 atoms, 32 k-points, further k-points of its own for the field's response): 5.3 min on 16 vCPUs (Intel Xeon).", "pydefect, finite-size charge corrections, 8 runs: 2 s each on 4 vCPUs (AMD EPYC), summing to 16 s.", "Its runs, timed or not, include those on the perfect crystal, and any on an element, but not those behind its hull of competing phases."]}}